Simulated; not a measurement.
{"series": "Core levels of the products of the adsorption of HCl on AlN(0001)", "what_changes": "how the surface is ended", "about": "These values are gathered from the members' own records, and the series may have further members that aren't given here. A pair of members is compared in the methods that have both. The methods disagree on it if two put it in opposite orders, each by more than any stated margin, and it's otherwise too close to tell if one is within that margin. Signs are counted likewise. A percentage is null where the mean size is within the margin. Agreement between methods doesn't show that they're right.", "quantities": [{"quantity": "Cl 2p3/2 binding energy from the clean face's vacuum level, in eV", "methods_and_checks": ["Plane-wave PAW DFT in VASP 6.6.1, as the difference of total energies with and without a core hole, corrected on a surface for the hole's periodic images. Each functional takes the same structure, which r²SCAN+rVV10 in our DFT code relaxed, mostly from a learned potential's proposal. Each element's binding energies are tied to one measured line, so the functionals' agreement on their size shows little, and it's their changes between members that test them. The runs have a frozen core, and on our test molecules r²SCAN's 2p shifts of Al, Si, P and S were on average 6 to 7% larger than all-electron PySCF's, by up to 0.6 eV, and some metals' were off by as large a share or more. A small shift whose initial- and final-state parts nearly cancel can be off by a larger one. A member with unlike atoms of an element gives the sort that its note names. Unless the quantity names an element, that atom can be of another element from one member to the next, as the one that binds comes first. Outside metals each face has its own zero, its vacuum level, so a change of binding energy between faces includes that of their potentials, and spectra wouldn't show it as it stands. Members can differ in their site and coverage, and their own records have the known errors."], "members": [{"member": "AlN(0001), with three F for every four top Al atoms", "note": "2p3/2 of Cl, bonded to Al of the surface; its own record has a doubt; its sort is unchecked against measurements", "r²SCAN": 205.67, "HSE06": 205.68, "PBEsol": 205.66}, {"member": "AlN(0001), with NH₂ on three in four of the top Al atoms and NH₃ on the rest", "note": "2p3/2 of Cl (which has no bond to the surface); its own record has a doubt; its sort is unchecked against measurements", "r²SCAN": 200.77, "HSE06": 200.71, "PBEsol": 200.92}, {"member": "AlN(0001), with OH on three in four of the top Al atoms and H₂O on the rest", "note": "2p3/2 of Cl (which has no bond to the surface); its own record has a doubt; its sort is unchecked against measurements", "r²SCAN": 202.62, "HSE06": 202.56, "PBEsol": 202.71}], "agreement": {"margin": 0.1, "all methods": {"on_each_member's_sign": {"agree": 3, "disagree": 0}, "on_each_pair's_order": {"agree": 3, "disagree": 0}}, "HSE06 against r²SCAN": {"on_each_member's_sign": {"agree": 3, "disagree": 0}, "on_each_pair's_order": {"agree": 3, "disagree": 0}, "mean_difference": -0.0367, "mean_absolute_difference_as_percent_of_the_mean_size": 0.0, "mean_absolute_difference_in_changes_between_members_as_percent_of_their_mean_size": 1.4}, "PBEsol against r²SCAN": {"on_each_member's_sign": {"agree": 3, "disagree": 0}, "on_each_pair's_order": {"agree": 3, "disagree": 0}, "mean_difference": 0.0767, "mean_absolute_difference_as_percent_of_the_mean_size": 0.0, "mean_absolute_difference_in_changes_between_members_as_percent_of_their_mean_size": 3.3}}}, {"quantity": "shift from free HCl's Cl bonded to H, in eV", "methods_and_checks": ["Plane-wave PAW DFT in VASP 6.6.1, as the difference of total energies with and without a core hole, corrected on a surface for the hole's periodic images. Each functional takes the same structure, which r²SCAN+rVV10 in our DFT code relaxed, mostly from a learned potential's proposal. Each element's binding energies are tied to one measured line, so the functionals' agreement on their size shows little, and it's their changes between members that test them. The runs have a frozen core, and on our test molecules r²SCAN's 2p shifts of Al, Si, P and S were on average 6 to 7% larger than all-electron PySCF's, by up to 0.6 eV, and some metals' were off by as large a share or more. A small shift whose initial- and final-state parts nearly cancel can be off by a larger one. A member with unlike atoms of an element gives the sort that its note names. Unless the quantity names an element, that atom can be of another element from one member to the next, as the one that binds comes first. Outside metals each face has its own zero, its vacuum level, so a change of binding energy between faces includes that of their potentials, and spectra wouldn't show it as it stands. Members can differ in their site and coverage, and their own records have the known errors."], "members": [{"member": "AlN(0001), with three F for every four top Al atoms", "note": "2p3/2 of Cl, bonded to Al of the surface; counted from free HCl's Cl bonded to H; its own record has a doubt; its sort is unchecked against measurements", "r²SCAN": -1.72, "HSE06": -1.71, "PBEsol": -1.73}, {"member": "AlN(0001), with NH₂ on three in four of the top Al atoms and NH₃ on the rest", "note": "2p3/2 of Cl (which has no bond to the surface); counted from free HCl's Cl bonded to H; its own record has a doubt; its sort is unchecked against measurements", "r²SCAN": -6.62, "HSE06": -6.68, "PBEsol": -6.47}, {"member": "AlN(0001), with OH on three in four of the top Al atoms and H₂O on the rest", "note": "2p3/2 of Cl (which has no bond to the surface); counted from free HCl's Cl bonded to H; its own record has a doubt; its sort is unchecked against measurements", "r²SCAN": -4.77, "HSE06": -4.83, "PBEsol": -4.68}], "agreement": {"margin": 0.1, "all methods": {"on_each_member's_sign": {"agree": 3, "disagree": 0}, "on_each_pair's_order": {"agree": 3, "disagree": 0}}, "HSE06 against r²SCAN": {"on_each_member's_sign": {"agree": 3, "disagree": 0}, "on_each_pair's_order": {"agree": 3, "disagree": 0}, "mean_difference": -0.0367, "mean_absolute_difference_as_percent_of_the_mean_size": 1.0, "mean_absolute_difference_in_changes_between_members_as_percent_of_their_mean_size": 1.4}, "PBEsol against r²SCAN": {"on_each_member's_sign": {"agree": 3, "disagree": 0}, "on_each_pair's_order": {"agree": 3, "disagree": 0}, "mean_difference": 0.0767, "mean_absolute_difference_as_percent_of_the_mean_size": 1.9, "mean_absolute_difference_in_changes_between_members_as_percent_of_their_mean_size": 3.3}}}, {"quantity": "shift from the substrate's own line, of a surface atom that the species has changed, in eV", "methods_and_checks": ["Plane-wave PAW DFT in VASP 6.6.1, as the difference of total energies with and without a core hole, corrected on a surface for the hole's periodic images. Each functional takes the same structure, which r²SCAN+rVV10 in our DFT code relaxed, mostly from a learned potential's proposal. Each element's binding energies are tied to one measured line, so the functionals' agreement on their size shows little, and it's their changes between members that test them. The runs have a frozen core, and on our test molecules r²SCAN's 2p shifts of Al, Si, P and S were on average 6 to 7% larger than all-electron PySCF's, by up to 0.6 eV, and some metals' were off by as large a share or more. A small shift whose initial- and final-state parts nearly cancel can be off by a larger one. A member with unlike atoms of an element gives the sort that its note names. Unless the quantity names an element, that atom can be of another element from one member to the next, as the one that binds comes first. Outside metals each face has its own zero, its vacuum level, so a change of binding energy between faces includes that of their potentials, and spectra wouldn't show it as it stands. Members can differ in their site and coverage, and their own records have the known errors."], "members": [{"member": "AlN(0001), with three F for every four top Al atoms", "note": "2p3/2 of surface Al bonded to 3 N, and to Cl of the species; its own record has a doubt; its sort is unchecked against measurements. Its polar slab has a field that, by a PBEsol test of one ending, lowers the top's lines against the substrate's own by roughly 0.55 eV, which can be most of a shift.", "r²SCAN": 0.19, "HSE06": 0.18, "PBEsol": 0.17}, {"member": "AlN(0001), with NH₂ on three in four of the top Al atoms and NH₃ on the rest", "note": "1s of surface N bonded to 3 H and Al; its own record has a doubt; its sort is unchecked against measurements. Its polar slab has a field that, by a PBEsol test of one ending, lowers the top's lines against the substrate's own by roughly 0.55 eV, which can be most of a shift.", "r²SCAN": 2.26, "HSE06": 2.23, "PBEsol": 2.04}], "agreement": {"margin": 0.1, "all methods": {"on_each_member's_sign": {"agree": 2, "disagree": 0}, "on_each_pair's_order": {"agree": 1, "disagree": 0}}, "HSE06 against r²SCAN": {"on_each_member's_sign": {"agree": 2, "disagree": 0}, "on_each_pair's_order": {"agree": 1, "disagree": 0}, "mean_difference": -0.02, "mean_absolute_difference_as_percent_of_the_mean_size": 1.6, "mean_absolute_difference_in_changes_between_members_as_percent_of_their_mean_size": 1.0}, "PBEsol against r²SCAN": {"on_each_member's_sign": {"agree": 2, "disagree": 0}, "on_each_pair's_order": {"agree": 1, "disagree": 0}, "mean_difference": -0.12, "mean_absolute_difference_as_percent_of_the_mean_size": 9.8, "mean_absolute_difference_in_changes_between_members_as_percent_of_their_mean_size": 9.7}}}]}